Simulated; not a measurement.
{"formula": "C4H14I6N2Pb", "space_group": "P2_1/c", "property": "spin–orbit splittings at the band edges", "method": {"name": "r²SCAN with spin–orbit coupling", "program": "dft", "known_error": "In our tests on 11 semiconductors with no atom heavier than tellurium, r²SCAN's split-off energies were typically 5% under the measured ones (in Carrier and Wei, arXiv:cond-mat/0403409), while its gaps are usually too narrow, and its spin splittings have had only one test against measurement (Sakano et al., arXiv:1205.3005)."}, "notes": ["The bands, and so the gap, were made self-consistent with spin–orbit coupling, with no atom moved.", "The crystal has an inversion, which with time reversal keeps every level twofold, so no band's spins are split.", "The remaining notes are on the crystal's structure and ground state.", "Without spin–orbit coupling, the gap in r²SCAN+rVV10 of a halide of Tl or Pb is typically about 10% too narrow.", "With spin–orbit coupling a gap in r²SCAN+rVV10 is usually too narrow, so it needn't be nearer the real one than the gap without."], "caution": "The crystal's structure or ground state is in some doubt; see the notes after the results.", "structure": {"cell": {"a": 12.493, "b": 8.805, "c": 8.626, "beta": 97.93}, "sites": [["N", "4e", 0.2086, 0.0255, 0.6162], ["H", "4e", 0.1462, 0.5437, 0.0691], ["H", "4e", 0.1948, 0.1342, 0.5719], ["H", "4e", 0.2093, 0.0336, 0.7362], ["H", "4e", 0.2844, 0.7315, 0.6287], ["H", "4e", 0.3069, 0.5437, 0.951], ["H", "4e", 0.3554, 0.6643, 0.2895], ["H", "4e", 0.3744, 0.0569, 0.6139], ["Pb", "2a", 0, 0, 0], ["C", "4e", 0.3149, 0.5313, 0.078], ["C", "4e", 0.3431, 0.6788, 0.1628], ["I", "4e", 0.0557, 0.6981, 0.8155], ["I", "4e", 0.2484, 0.0932, 0.0279], ["I", "4e", 0.4941, 0.7375, 0.6033]], "relaxed_in": "r²SCAN+rVV10", "starting_structure": "a measured one from the Crystallography Open Database"}, "values": {"r²SCAN_gap_without_the_coupling_eV": 2.53, "r²SCAN_gap_with_the_coupling_eV": 1.71, "valence_top_at": "Γ", "conduction_bottom_at": "Γ", "valence_spin_splitting_meV": 0, "valence_spin_splitting_coefficient_α_eV_Å": 0, "conduction_spin_splitting_meV": 0, "conduction_spin_splitting_coefficient_α_eV_Å": 0}, "ground_state": {"method": "r²SCAN+rVV10", "program": "dft", "energy_above_hull_meV_per_atom": 78, "magnetic_order": "none"}, "notes_on_the_results": {"notes": ["Without the coupling, the conduction edge at Γ has three levels within 835 meV. With it, the second pair of levels there lies 1.10 eV higher than the first, and the third 1.53 eV higher. The closest fit to one threefold level has a split-off energy of 1.18 eV. That doesn't count as a value, since levels so far apart may be unrelated, and fit by chance.", "Without the coupling, the valence edge isn't a threefold level that lies clear of the other bands, so it gets no split-off energy.", "The remaining notes are on the crystal's structure and ground state.", "The ground state's band edges weren't searched for again with spin–orbit coupling, so its gap with that may be too wide."]}, "run_times": {"this_property": ["r²SCAN single point, 2 runs (54 atoms): 8 s (12 k-points) and 24 s (48 k-points) on 16 vCPUs (AMD EPYC).", "r²SCAN single point with band energies, 2 runs (54 atoms, 12 k-points): 14 s (bands at 11 k-points) and 36 s (bands at 49 k-points) on 16 vCPUs (AMD EPYC).", "r²SCAN+SOC single point with band energies (54 atoms, 12 k-points, with a search for the band edges over many further k-points): 43 s on 16 vCPUs (AMD EPYC).", "Together these used 33 vCPU-minutes."]}}